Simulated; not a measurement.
{"formula": "C16H20O3S", "space_group": "Cc", "property": "electric field gradients and quadrupole couplings", "method": {"name": "r²SCAN+rVV10", "program": "dft", "known_error": "In our tests on 74 crystals, 83 quadrupole couplings of various elements lay typically 10% from the measured ones, and within 25% four times in five, though small ones can be far off."}, "notes": ["The gradients are for atoms at rest. Vzz is the tensor's principal value of largest size. A coupling is the size of eQVzz/h, for the isotope's tabulated quadrupole moment Q (Stone, IAEA, INDC(NDS)-0833, 2021). A site's number counts its element's sites in the structure's order.", "Our tests had no ²H. Where water or a CH₃, NH₃ or NH₄ group turns, a measured coupling is an average, and can be far smaller.", "The remaining notes are on the crystal's structure and ground state.", "In a crystal of molecules, the gap in r²SCAN+rVV10 was typically 35 to 45% narrower than by G₀W₀ in our tests."], "caution": "Some of these results are doubtful; see the notes after them.", "values": {"sites": {"C1": {"Vzz_1e21_V_per_m2": 2.96, "asymmetry": 0.35}, "C2": {"Vzz_1e21_V_per_m2": 3.14, "asymmetry": 0.05}, "C3": {"Vzz_1e21_V_per_m2": -3.63, "asymmetry": 0.25}, "C4": {"Vzz_1e21_V_per_m2": 0.61, "asymmetry": 0.61}, "C5": {"Vzz_1e21_V_per_m2": 2.56, "asymmetry": 0.23}, "C6": {"Vzz_1e21_V_per_m2": -0.38, "asymmetry": 0.92}, "C7": {"Vzz_1e21_V_per_m2": 1.42, "asymmetry": 0.09}, "C8": {"Vzz_1e21_V_per_m2": 1.12, "asymmetry": 0.51}, "C9": {"Vzz_1e21_V_per_m2": 3.36, "asymmetry": 0.09}, "C10": {"Vzz_1e21_V_per_m2": 3.11, "asymmetry": 0.22}, "C11": {"Vzz_1e21_V_per_m2": -0.25, "asymmetry": 0.79}, "C12": {"Vzz_1e21_V_per_m2": -1.94, "asymmetry": 0.36}, "C13": {"Vzz_1e21_V_per_m2": 0.52, "asymmetry": 0.77}, "C14": {"Vzz_1e21_V_per_m2": 2.14, "asymmetry": 0.31}, "C15": {"Vzz_1e21_V_per_m2": 2.35, "asymmetry": 0.08}, "C16": {"Vzz_1e21_V_per_m2": 2.46, "asymmetry": 0.41}, "H1": {"Vzz_1e21_V_per_m2": 2.68, "asymmetry": 0.03, "isotope": "2H", "quadrupole_coupling_size_MHz": 0.185, "highest_NQR_line_MHz": 0.14}, "H2": {"Vzz_1e21_V_per_m2": 2.8, "asymmetry": 0.07, "isotope": "2H", "quadrupole_coupling_size_MHz": 0.194, "highest_NQR_line_MHz": 0.149}, "H3": {"Vzz_1e21_V_per_m2": 2.84, "asymmetry": 0.06, "isotope": "2H", "quadrupole_coupling_size_MHz": 0.197, "highest_NQR_line_MHz": 0.15}, "H4": {"Vzz_1e21_V_per_m2": 2.9, "asymmetry": 0.07, "isotope": "2H", "quadrupole_coupling_size_MHz": 0.201, "highest_NQR_line_MHz": 0.154}, "H5": {"Vzz_1e21_V_per_m2": 2.76, "asymmetry": 0.03, "isotope": "2H", "quadrupole_coupling_size_MHz": 0.191, "highest_NQR_line_MHz": 0.145}, "H6": {"Vzz_1e21_V_per_m2": 2.7, "asymmetry": 0.02, "isotope": "2H", "quadrupole_coupling_size_MHz": 0.187, "highest_NQR_line_MHz": 0.141}, "H7": {"Vzz_1e21_V_per_m2": 2.77, "asymmetry": 0.03, "isotope": "2H", "quadrupole_coupling_size_MHz": 0.191, "highest_NQR_line_MHz": 0.145}, "H8": {"Vzz_1e21_V_per_m2": 2.7, "asymmetry": 0.02, "isotope": "2H", "quadrupole_coupling_size_MHz": 0.187, "highest_NQR_line_MHz": 0.141}, "H9": {"Vzz_1e21_V_per_m2": 2.7, "asymmetry": 0.01, "isotope": "2H", "quadrupole_coupling_size_MHz": 0.187, "highest_NQR_line_MHz": 0.141}, "H10": {"Vzz_1e21_V_per_m2": 2.87, "asymmetry": 0.07, "isotope": "2H", "quadrupole_coupling_size_MHz": 0.198, "highest_NQR_line_MHz": 0.152}, "H11": {"Vzz_1e21_V_per_m2": 2.7, "asymmetry": 0.03, "isotope": "2H", "quadrupole_coupling_size_MHz": 0.186, "highest_NQR_line_MHz": 0.141}, "H12": {"Vzz_1e21_V_per_m2": 2.67, "asymmetry": 0.04, "isotope": "2H", "quadrupole_coupling_size_MHz": 0.185, "highest_NQR_line_MHz": 0.14}, "H13": {"Vzz_1e21_V_per_m2": 2.89, "asymmetry": 0.1, "isotope": "2H", "quadrupole_coupling_size_MHz": 0.2, "highest_NQR_line_MHz": 0.155}, "H14": {"Vzz_1e21_V_per_m2": 2.87, "asymmetry": 0.06, "isotope": "2H", "quadrupole_coupling_size_MHz": 0.198, "highest_NQR_line_MHz": 0.152}, "H15": {"Vzz_1e21_V_per_m2": 3.28, "asymmetry": 0.14, "isotope": "2H", "quadrupole_coupling_size_MHz": 0.227, "highest_NQR_line_MHz": 0.178}, "H16": {"Vzz_1e21_V_per_m2": 2.7, "asymmetry": 0.01, "isotope": "2H", "quadrupole_coupling_size_MHz": 0.187, "highest_NQR_line_MHz": 0.141}, "H17": {"Vzz_1e21_V_per_m2": 2.71, "asymmetry": 0.02, "isotope": "2H", "quadrupole_coupling_size_MHz": 0.187, "highest_NQR_line_MHz": 0.141}, "H18": {"Vzz_1e21_V_per_m2": 2.79, "asymmetry": 0.03, "isotope": "2H", "quadrupole_coupling_size_MHz": 0.193, "highest_NQR_line_MHz": 0.146}, "H19": {"Vzz_1e21_V_per_m2": 2.62, "asymmetry": 0.04, "isotope": "2H", "quadrupole_coupling_size_MHz": 0.181, "highest_NQR_line_MHz": 0.138}, "H20": {"Vzz_1e21_V_per_m2": 2.69, "asymmetry": 0.03, "isotope": "2H", "quadrupole_coupling_size_MHz": 0.186, "highest_NQR_line_MHz": 0.141}, "O1": {"Vzz_1e21_V_per_m2": 12.4, "asymmetry": 0.24, "Vzz_axis": "towards a neighbouring S", "isotope": "17O", "quadrupole_coupling_size_MHz": 7.68, "highest_NQR_line_MHz": 2.28}, "O2": {"Vzz_1e21_V_per_m2": 14.6, "asymmetry": 0.59, "Vzz_axis": "at 45° to the line to its nearest atom, an H", "isotope": "17O", "quadrupole_coupling_size_MHz": 9.01, "highest_NQR_line_MHz": 2.55}, "O3": {"Vzz_1e21_V_per_m2": 12.2, "asymmetry": 0.15, "Vzz_axis": "towards a neighbouring S", "isotope": "17O", "quadrupole_coupling_size_MHz": 7.57, "highest_NQR_line_MHz": 2.26}, "S": {"Vzz_1e21_V_per_m2": -2.71, "asymmetry": 0.75, "isotope": "33S", "quadrupole_coupling_size_MHz": 4.55, "highest_NQR_line_MHz": 2.48}}}, "structure": {"cell": {"a": 5.503, "b": 15.476, "c": 17.063, "beta": 96.19}, "sites": [["C", "4a", 0, -0.0008, 0], ["C", "4a", 0.0396, 0.058, 0.1331], ["C", "4a", 0.0835, 0.1211, 0.2639], ["C", "4a", 0.1095, 0.2706, 0.9674], ["C", "4a", 0.1236, 0.0044, 0.0741], ["C", "4a", 0.1509, 0.3367, 0.1043], ["C", "4a", 0.1683, 0.0665, 0.2088], ["C", "4a", 0.1743, 0.3983, 0.2415], ["C", "4a", 0.1939, 0.4, 0.5382], ["C", "4a", 0.2351, 0.3401, 0.673], ["C", "4a", 0.2472, 0.2704, 0.0495], ["C", "4a", 0.2843, 0.4518, 0.4826], ["C", "4a", 0.2873, 0.336, 0.1868], ["C", "4a", 0.2939, 0.3918, 0.3261], ["C", "4a", 0.3188, 0.394, 0.6144], ["C", "4a", 0.3633, 0.3322, 0.7458], ["H", "4a", -0.021, 0.3836, 0.2402], ["H", "4a", 0.0648, 0.042, 0.4552], ["H", "4a", 0.0266, 0.364, 0.5233], ["H", "4a", 0.0668, 0.3046, 0.6589], ["H", "4a", 0.1338, 0.332, 0.9379], ["H", "4a", 0.1612, 0.4014, 0.0785], ["H", "4a", 0.174, 0.219, 0.9312], ["H", "4a", 0.1909, 0.4646, 0.2204], ["H", "4a", 0.2343, 0.2063, 0.0761], ["H", "4a", 0.2902, 0.0324, 0.5883], ["H", "4a", 0.2832, 0.2706, 0.2113], ["H", "4a", 0.2901, 0.3258, 0.3488], ["H", "4a", 0.3379, 0.0317, 0.2231], ["H", "4a", 0.3003, 0.2912, 0.791], ["H", "4a", 0.3551, 0.1011, 0.3426], ["H", "4a", 0.4419, 0.2829, 0.0456], ["H", "4a", 0.4802, 0.3527, 0.1841], ["H", "4a", 0.4135, 0.2388, 0.4703], ["H", "4a", 0.4821, 0.4155, 0.3333], ["H", "4a", 0.4567, 0.1766, 0.6085], ["O", "4a", 0.1293, 0.456, 0.859], ["O", "4a", 0.2023, 0.1344, 0.336], ["O", "4a", 0.3869, 0.0843, 0.8902], ["S", "4a", 0.1244, 0.4553, 0.3879]], "relaxed_in": "r²SCAN+rVV10", "starting_structure": "a measured one from the Crystallography Open Database"}, "ground_state": {"method": "r²SCAN+rVV10", "program": "dft", "energy_above_hull_meV_per_atom": 134, "magnetic_order": "none"}, "notes_on_the_results": {"notes": ["By Löwdin's projections, O1's p orbital along the axis of Vzz holds 1.44 electrons, and the two across it 1.77 each on average; O2's p orbital along the axis of Vzz holds 1.33 electrons, and the two across it 1.76 each on average; O3's p orbital along the axis of Vzz holds 1.45 electrons, and the two across it 1.76 each on average. These counts move charge from anions to cations, so they compare only between sites with like neighbours, and to about 0.03 electron. In our tests such counts followed large changes of a gradient, but not always those of about 10%.", "Where the asymmetry is near 1, Vzz's sign and axis say little.", "The remaining notes are on the crystal's structure and ground state.", "Its volume ends 5% smaller than in the measured structure from which it began. The calculation leaves out thermal and zero-point expansion."]}, "run_times": {"this_property": ["r²SCAN+rVV10 single point with electric field gradients (80 atoms, 75 k-points): 64 s on 16 vCPUs (Intel Xeon).", "r²SCAN+rVV10 single point (80 atoms, 75 k-points): 56 s on 16 vCPUs (AMD EPYC).", "Together these used 32 vCPU-minutes."]}}